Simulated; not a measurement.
{"formula": "Fe3Ni2", "space_group": "R-3m", "property": "optical response and colour of a metal", "method": {"name": "r²SCAN", "program": "dft", "known_error": "In our tests on 21 metals, its reflectance near 633 nm missed the measured one by 4 percentage points in the median, but by 19 to 28 in copper, TiN and AuAl₂, and in an earlier test by 38 in VN."}, "notes": ["The spectrum is that of independent particles, without local fields or spin–orbit coupling. The free electrons' damping isn't calculated, but taken as 0.1 eV. The transitions between bands are smeared by 0.1 eV, and their lifetimes, which would smooth peaks and dips, are left out.", "A reflectance is a flat surface's at normal incidence, and the colour is that of its mirror reflection in daylight. They and ε are means over polarisations. The film is free-standing and has that mean ε, and the sunlight is AM1.5G. The sphere is far smaller than the wavelength, and a value for a range is a mean over photon energy.", "These are the figures of the magnetic order that is given, and can change much with that order. The plasma energy and colour can be far off if the moments are false.", "The lowest plasmon is taken as the first energy at which ε₁ rises through zero with an ε₂ under 2, or under 5 if that zero is sharp. The strongest peak of energy loss can lie far higher. Over 8 eV ε₁ often grazes zero, so the plasmon can be many eV wide, and another zero could have counted. Its energy hasn't been tested against measurement.", "The remaining notes are on the crystal's structure and ground state.", "r²SCAN puts the magnetic metals Cr, Fe and Co too low in energy beside many of their compounds, so one that has been made can seem unstable, most of all where that element is among its competing phases.", "r²SCAN can give a metal moments that are too large, or that the real one lacks, and can choose the wrong order."], "caution": "The crystal's structure or ground state is in some doubt; see the notes after the results.", "structure": {"cell": {"a": 2.53, "c": 30.892}, "sites": [["Fe", "3a", 0, 0, 0], ["Fe", "6c", 0, 0, 0.2013], ["Ni", "6c", 0, 0, 0.3995]], "relaxed_in": "r²SCAN", "starting_structure": "a calculated one from the Alexandria database"}, "values": {"unscreened_plasma_energy_of_free_electrons_eV": 6.75, "least_unscreened_plasma_energy_over_polarisations_eV": 6.11, "polarisation_of_plasmon_and_onset": "across c", "lowest_plasmon_eV": 11.51, "interband_onset_eV": null, "reflectance_percent": {"450 nm": 56, "550 nm": 58, "633 nm": 60, "650 nm": 61}, "permittivity_at_633_nm": {"ε1": -6.2, "ε2": 20}, "interband_ε2": {"0.5 eV": 39, "0.75 eV": 21, "1 eV": 18, "1.25 eV": 19, "1.5 eV": 25, "2 eV": 19, "3 eV": 16, "5 eV": 6.1}, "plasmonic_quality_−ε1/ε2_at_633_nm": 0.31, "colour_CIELAB": {"L*": 81, "a*": 2, "b*": 2, "C*": 3}, "sunlight_absorbed_by_an_opaque_piece_percent": 34, "daylight_through_a_10_nm_film_percent": 23, "width_of_hyperbolic_range_eV": 0.0, "absorption_of_a_small_sphere_in_water_um2_per_um3": {"400 to 700 nm": 15, "700 to 1350 nm": 5.0}, "mean_interband_ε2_from_800_to_2500_nm": 22}, "ground_state": {"method": "r²SCAN", "program": "dft", "energy_above_hull_meV_per_atom": 105, "magnetic_order": "ferromagnetic"}, "notes_on_the_results": {"notes": ["The free electrons' plasma energy is 6.75 eV (7.0 across c and 6.1 along c). The plasmon is given for light polarised across c, where the crystal conducts best. That polarisation's ε₁ first rises through zero at 7.12 eV, but with an ε₂ of 3.2 that is too damped to count as a plasmon. With such a loss a zero counts only if its width is under a fifth of its energy, and this one's width is 3.80 eV. The lowest zero that is sharp, or has little loss, is the plasmon at 11.51 eV.", "Up to 8 eV, the mean ε₂ of the transitions between bands has local peaks of 25 at 1.6 eV and 4.8 at 7.5 eV. For light polarised across c, the ε₂ of the transitions between bands is already over 1 at 0.3 eV, the lowest energy that is looked at, so no onset is given. A clear window, in which it stays under 1 just above the plasmon, is looked for only where the plasmon lies under 5 eV.", "At 633 nm, depending on the polarisation, it reflects 61% across c and 59% along c, a contrast of 3 points by the unrounded values.", "The absorption of a small sphere of it in water has no strong, clear peak between 0.5 and 5 eV, but rises to 87 μm² per μm³ by 5 eV. The sphere's plasmon needs ε₁ near −3.5 and a small ε₂.", "From 6.96 eV to 7.12 eV, ε₁ is negative for one polarisation and positive for another, and that is the widest of several such stretches. But to count as hyperbolic it has to be larger in size than ε₂ in both, and no such range is 0.05 eV wide. Within that stretch it comes nearest at 7.03 eV, where ε is −0.25 + 2.9i across c and 0.27 + 3.4i along c.", "The remaining notes are on the crystal's structure and ground state.", "Another structure of this formula, one from the Materials Project in space group P4/mmm, lies 87 meV per atom below the crystal."]}, "run_times": {"this_property": ["r²SCAN single point with independent-particle optics (5 atoms, 1,600 k-points, 95 bands, k·p interpolation between the k-points, spin-polarised): 3.2 min on 4 vCPUs (AMD EPYC)."]}}